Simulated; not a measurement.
{"formula": "BaCaLa2Ir", "space_group": "P4/mmm", "property": "plasma frequency and Fermi velocity", "method": {"name": "r²SCAN", "program": "The DFT code and BoltzTraP2 26.3.1", "known_error": "In our tests on 28 metals, its plasma frequencies missed the measured ones by 13% in the median and were mostly too high, most of all in the magnets Fe and FeSn, at 1.7 and 2.6 times the measured."}, "notes": ["BoltzTraP2 interpolated the bands from 1716 irreducible k-points. The sums over the Fermi surface are at 300 K, without spin–orbit coupling. The plasma frequency is Drude's, unscreened. All electrons are taken to have one mean free path λ, which isn't calculated. Correlations that make electrons heavier are left out."], "structure": {"cell": {"a": 5.672, "c": 6.002}, "sites": [["Ba", "1a", 0, 0, 0], ["Ca", "1c", 0.5, 0.5, 0], ["La", "2e", 0, 0.5, 0.5], ["Ir", "1d", 0.5, 0.5, 0.5]], "relaxed_in": "r²SCAN", "starting_structure": "a calculated one from the Alexandria database"}, "values": {"plasma_frequency_eV": 2.58, "rms_fermi_velocity_1e5_m_per_s": 3.65, "resistivity_times_mean_free_path_1e-16_ohm_m2": 28.6, "lowest_plasma_frequency_eV": 2.55, "highest_plasma_frequency_eV": 2.65, "resistivity_times_mean_free_path_along_best_axis_1e-16_ohm_m2": 25.2, "resistivity_times_mean_free_path_along_worst_axis_1e-16_ohm_m2": 30.6}, "ground_state": {"method": "r²SCAN", "program": "dft", "energy_above_hull_meV_per_atom": 51, "magnetic_order": "none"}, "notes_on_the_results": {"notes": ["The plasma frequency is 2.55 eV in the ab plane and 2.65 along c, with a root mean square of 2.58. On their own k-mesh, these sums have 0.74 states per eV and atom at the Fermi level.", "The resistivity times λ is 30.6 × 10⁻¹⁶ Ω m² in the ab plane and 25.2 along c, with a harmonic mean of 28.6."]}, "run_times": {"this_property": ["r²SCAN single point with band energies, 2 runs (5 atoms, 250 k-points): 13 s (bands at 115 k-points) and 14 s (bands at 48 k-points) on 4 vCPUs (AMD EPYC).", "r²SCAN single point with band energies, 7 runs (5 atoms, 250 k-points): from 9 s (bands at 270 k-points) to 29 s (bands at 1,716 k-points) on 16 vCPUs (AMD EPYC), summing to 1.7 min.", "BoltzTraP2, band interpolation and Boltzmann transport, 5 runs (5 atoms, 6 bands): from 3 s (48 irreducible k-points) to 29 s (1,716 irreducible k-points) on 4 vCPUs (AMD EPYC), summing to 46 s.", "Together these used 32 vCPU-minutes."]}}